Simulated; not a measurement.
{"formula": "YZr7", "space_group": "Fm-3m", "property": "electric field gradients and quadrupole couplings", "method": {"name": "r²SCAN", "program": "dft", "known_error": "In our tests on 74 crystals, 83 quadrupole couplings of various elements lay typically 10% from the measured ones, and within 25% four times in five, though small ones can be far off."}, "notes": ["The gradients are for atoms at rest. Vzz is the tensor's principal value of largest size. A coupling is the size of eQVzz/h, for the isotope's tabulated quadrupole moment Q (Stone, IAEA, INDC(NDS)-0833, 2021). A site's number counts its element's sites in the structure's order."], "structure": {"cell": {"a": 9.176}, "sites": [["Y", "4a", 0, 0, 0], ["Zr", "4b", 0.5, 0.5, 0.5], ["Zr", "24d", 0, 0.25, 0.25]], "relaxed_in": "r²SCAN", "starting_structure": "a calculated one from the Alexandria database"}, "values": {"sites": {"Y": {"Vzz_1e21_V_per_m2": 0.0}, "Zr1": {"Vzz_1e21_V_per_m2": 0.0}, "Zr2": {"Vzz_1e21_V_per_m2": 4.21, "asymmetry": 0.01, "Vzz_axis": "along ⟨110⟩ (towards a neighbouring Y)", "isotope": "91Zr", "quadrupole_coupling_size_MHz": 17.9, "highest_NQR_line_MHz": 5.38}}}, "ground_state": {"method": "r²SCAN", "program": "dft", "energy_above_hull_meV_per_atom": 125, "magnetic_order": "none"}, "run_times": {"this_property": ["r²SCAN single point with electric field gradients, 2 runs (8 atoms): 11 s (1,024 k-points) and 15 s (13×13×13 k-mesh) on 4 vCPUs."]}}